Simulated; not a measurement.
{"formula": "CuAu2Zn", "space_group": "P4/mmm", "property": "Mössbauer parameters", "of": {"nucleus": "197Au"}, "method": {"name": "r²SCAN", "program": "dft", "known_error": "Those of linear gold(I) were 11 to 38% too small, and those of square-planar gold(III) up to 1.9 mm/s off, most of all where the measured one is near zero."}, "notes": ["Spin–orbit coupling is left out, which can move the gradients at and beside Au. In our tests it moved some heavy elements' by next to nothing, and Bi's in Bi₂Se₃ by over half."], "caution": "The crystal's structure or ground state is in some doubt; see the notes after the results.", "structure": {"cell": {"a": 3.157, "c": 6.034}, "sites": [["Cu", "1a", 0, 0, 0], ["Au", "2h", 0.5, 0.5, 0.2465], ["Zn", "1b", 0, 0, 0.5]], "relaxed_in": "r²SCAN", "starting_structure": "a calculated one from the Open Quantum Materials Database"}, "values": {"sites": {"Au": {"isomer_shift_mm_per_s": null, "quadrupole_splitting_mm_per_s": -0.32, "Vzz_1e21_V_per_m2": -3.03, "asymmetry": 0, "Vzz_axis": "along c (towards a neighbouring Au)"}}}, "ground_state": {"method": "r²SCAN", "program": "dft", "energy_above_hull_meV_per_atom": 8, "magnetic_order": "none"}, "notes_on_the_results": {"notes": ["The parameters are for atoms at rest. Velocities are for the γ ray of 77.3 keV. The splitting has the sign of eQVzz, for the ground level's tabulated quadrupole moment Q of +547 mb (Stone, IAEA, INDC(NDS)-0833, 2021).", "At Au the isomer shift comes out as +1.77 mm/s.", "At Au, a coarser mesh of k-points changes the quadrupole splitting by 0.02 mm/s.", "By Löwdin's projections in the DFT code, Au's d orbitals hold 9.78 electrons, and dxy + dx²−y² − (dxz + dyz)/2 − dz² is 0.00, with z along the axis of Vzz. These counts move charge from anions to cations, so they compare only between sites with like neighbours, and to about 0.03 electron. A positive imbalance makes Vzz more positive, but uneven p orbitals, which aren't counted, often outweigh it.", "The isomer shift is against a source in Pt, from the density at the nucleus by a straight line that is fitted to the measured shifts of 12 sites. It misses those by nearly a fifth of their range, so the shift isn't given as a value.", "The remaining notes are on the crystal's structure and ground state.", "The crystal's relaxation moved far from the starting structure.", "The crystal lies 8 meV per atom above another structure of this formula, one from the Materials Project in space group Fm-3m."]}, "run_times": {"this_property": ["r²SCAN single point with electric field gradients (4 atoms, 16,250 k-points): 71 s on 4 vCPUs (Intel Xeon).", "r²SCAN single point with electric field gradients on a coarser k-mesh as a check (4 atoms, 6,498 k-points): 16 s on 4 vCPUs (Intel Xeon).", "r²SCAN single point (4 atoms, 3,388 k-points): 30 s on 4 vCPUs (Intel Xeon).", "Together these used 7.8 vCPU-minutes."]}}